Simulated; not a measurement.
{"formula": "CaSnI4", "space_group": "C2/m", "property": "one free layer's structure and bands, and the energy to peel it off the crystal", "method": {"name": "r²SCAN+rVV10, with HSE06 for the gap that is marked so", "program": "dft", "known_error": "In our tests its exfoliation energies lay within the wide scatter of measurements for three crystals and 35% under the one measurement for a fourth, the gaps of 11 monolayers were on average a fifth narrower than tunnelling spectra give on a substrate (which itself narrows them), and the ionisation energies of three dichalcogenides were within 0.15 eV of the usual values on a substrate, so that with the narrow gaps their affinities came out 0.4 to 0.6 eV too large, while wide-gap BN's ionisation energy was 1.5 eV too small. Those tests were all without HSE06."}, "notes": ["Here k is in the reciprocal vectors of the layer's cell.", "The layer's other figures leave out spin–orbit coupling.", "The shortest contact between the crystal's layers is I–I.", "The layer was relaxed with about 14 Å of vacuum between its images, keeping its symmetry, and wasn't tested for distortions or unstable vibrations. Its cell is converged to about 0.3% by its stress, with any steps made between relaxations in fixed cells.", "The space group and the ground state are the bulk crystal's, as are the sizes of the errors in the later notes, though their warnings about the method hold for the layer too.", "The remaining notes are on the crystal's structure and ground state.", "The gap of a halide in r²SCAN+rVV10 is typically 25 to 35% too narrow, by our tests.", "With spin–orbit coupling a gap in r²SCAN+rVV10 is usually too narrow, so it needn't be nearer the real one than the gap without."], "caution": "Some of these results are doubtful; see the notes after them.", "structure": {"free_layer": {"layer_group_in_its_standard_setting": "p2/m11", "cell": {"a": 4.469, "b": 7.817, "gamma": 90.0}, "columns": ["element", "x", "y", "height_Å"], "atoms": [["Ca", 0.0, 0.0, 0.0], ["Sn", 0.5, 0.5, 0.0], ["I", 0.0, 0.3265, -1.817], ["I", 0.5, 0.8366, -1.786], ["I", 0.5, 0.1634, 1.786], ["I", 0.0, 0.6735, 1.817]], "relaxed_in": "r²SCAN+rVV10"}, "bulk_crystal": {"cell": {"a": 15.934, "b": 4.469, "c": 7.817, "beta": 119.06}, "sites": [["Ca", "2a", 0, 0, 0], ["Sn", "2d", 0, 0.5, 0.5], ["I", "4i", 0.1302, 0, 0.8022], ["I", "4i", 0.372, 0, 0.7097]], "relaxed_in": "r²SCAN+rVV10", "starting_structure": "a calculated one, made by putting other elements into a structure from the Materials Project or the Crystallography Open Database and relaxing it with the learned potential PET-OMat"}}, "values": {"exfoliation_energy_meV_per_Å2": 11.0, "exfoliation_energy_meV_per_atom": 64, "layer_band_gap_eV": 2.75, "layer_gap_is_direct": false, "layer_least_direct_gap_eV": 2.95, "layer_valence_top_at": "a point near k = (0.1, 0.5)", "layer_conduction_bottom_at": "Γ", "layer_band_gap_hse06_eV": 3.12, "layer_band_gap_with_spin_orbit_eV": 2.61, "layer_ionisation_energy_eV": 6.08, "layer_electron_affinity_eV": 3.33, "layer_magnetic_order": "none", "layer_thickness_between_outermost_nuclei_Å": 3.63, "layer_strain_when_freed_percent": 0.0, "layer_spacing_in_the_crystal_Å": 6.96, "shortest_contact_between_layers_Å": 4.2}, "ground_state": {"method": "r²SCAN+rVV10", "program": "dft", "energy_above_hull_meV_per_atom": 0, "magnetic_order": "none"}, "notes_on_the_results": {"notes": ["Where the edges lie is less sure than the gap, since other valleys may come close.", "In HSE06, by the DFT code, at the same positions and without spin–orbit coupling, the layer's gap is 3.12 eV, indirect by 0.21 eV. The crystal's gap in HSE06 is 2.80 eV.", "In the DFT code's r²SCAN+rVV10, the layer's gap is 2.61 eV with spin–orbit coupling and 2.75 eV without."]}, "run_times": {"this_property": ["r²SCAN+rVV10 single point, 10 runs (6 atoms): from 8 s to 14 s (both of those: 60 k-points) on 4 vCPUs, summing to 1.9 min.", "r²SCAN+rVV10 relaxation in a fixed cell (6 atoms, 15 k-points, cell with vacuum, 4 steps): 19 s on 4 vCPUs (AMD EPYC).", "r²SCAN+rVV10 single point with band energies, 4 runs (6 atoms, 15 k-points, cell with vacuum): from 8 s (bands at 58 k-points) to 12 s (bands at 45 k-points) on 16 vCPUs (AMD EPYC), summing to 42 s.", "r²SCAN+rVV10 single point with band energies, 2 runs (6 atoms, 15 k-points, cell with vacuum): 12 s (bands at 17 k-points) and 19 s (bands at 34 k-points) on 4 vCPUs (AMD EPYC).", "HSE06 single point with band energies (6 atoms, 18 k-points, bands at 7 k-points): 21 s on 32 vCPUs (AMD EPYC).", "HSE06 single point with band energies (6 atoms, 45 k-points, bands at 8 k-points): 12 s on 16 vCPUs (AMD EPYC).", "r²SCAN+rVV10+SOC single point with band energies, 2 runs (6 atoms, 15 k-points, cell with vacuum): 12 s (with a search for the band edges over many further k-points) and 18 s (bands at 14 k-points) on 16 vCPUs (AMD EPYC).", "Together these used 44 vCPU-minutes."]}}